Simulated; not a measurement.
{"formula": "YCd4O(BO3)3", "space_group": "Cm", "property": "refractive index and optical absorption", "method": {"name": "r²SCAN by independent particles, moved to HSE06's gap, without excitons, local fields, phonons or spin–orbit coupling", "program": "dft", "known_error": "In our tests on 54 crystals with direct gaps over 1.2 eV, it missed the refractive index measured below the gap by 3% on average, while Abbe numbers were about a quarter too high, and absorption near the edge was often only half the measured."}, "notes": ["The onsets share the error of HSE06's gap. In our tests on 31 oxides and halides of Zn, Cd, Ga, In, Ge, Sn or Sb, HSE06's gap was nearly always narrower than the measured one, by 0.55 eV on average.", "The remaining notes are on the crystal's structure and ground state.", "The gap in r²SCAN is typically 20 to 30% too narrow, by our tests."], "structure": {"cell": {"a": 7.924, "b": 15.726, "c": 3.491, "beta": 99.99}, "sites": [["Y", "2a", 0.0006, 0, -0.0041], ["Cd", "4b", 0.1401, 0.3882, 0.3351], ["Cd", "4b", 0.2615, 0.184, 0.6337], ["B", "2a", 0.3693, 0, 0.7062], ["B", "4b", 0.4513, 0.3039, 0.0868], ["O", "2a", 0.195, 0, 0.5832], ["O", "2a", 0.8236, 0, 0.4231], ["O", "4b", 0.0879, 0.1417, 0.0681], ["O", "4b", 0.2901, 0.324, 0.8919], ["O", "4b", 0.4556, 0.0763, 0.7671], ["O", "4b", 0.476, 0.2323, 0.3129]], "relaxed_in": "r²SCAN", "starting_structure": "a measured one from the Crystallography Open Database"}, "values": {"refractive_index_at_long_wavelengths": 1.84, "electronic_permittivity": 3.37, "refractive_index_at_589_nm": 1.86, "refractive_index_at_589_nm_by_polarisation": {"at 12° from c": 1.83, "along b": 1.86, "at 22° from a": 1.89}, "birefringence_at_long_wavelengths": 0.052, "birefringence_at_589_nm": 0.058, "abbe_number": 43, "onset_of_direct_absorption_at_1_per_μm_eV": 4.83, "onset_above_band_gap_eV": 1.08, "onset_of_direct_absorption_at_10_per_μm_eV": 5.73, "direct_absorption_at_589_nm_per_μm": 0, "efficiency_of_an_ideal_solar_cell_0.5_μm_thick_by_direct_absorption_percent": 0.0}, "ground_state": {"method": "r²SCAN", "program": "dft", "energy_above_hull_meV_per_atom": 5, "magnetic_order": "none"}, "notes_on_the_results": {"notes": ["Every transition is moved up by 1.09 eV, which makes the least direct gap 3.90 eV, as in HSE06. The band gap in HSE06 is 3.75 eV, and without phonons nothing is absorbed between the two.", "The transition across r²SCAN's least direct gap, at Γ, is weak: its Kane energy 2|p|²/m is 0.09 eV, as a mean over polarisations. The first transition at that point whose mean Kane energy is 1 eV or more lies 1.05 eV higher.", "Direct absorption that is under 1 per μm, but can still matter in a thick piece, begins at the least direct gap of 3.90 eV.", "Some polarisation reaches 1 per μm at 4.54 eV, and at 5.28 eV all of them do, a spread of 0.74 eV. The first polarisation lies along b and the last at 9° from c, 90° apart.", "Up to 11 eV, the mean ε₂, smoothed, has a peak of 3.7 at 10.1 eV."]}, "run_times": {"this_property": ["HSE06 single point with band energies (18 atoms, 48 k-points, bands at 3 k-points): 43 s on 16 vCPUs (Intel Xeon).", "r²SCAN single point with independent-particle optics, 2 runs (18 atoms, 81 k-points): 40 s (1 k-point for the optics, 33 empty bands) and 11 min (54 empty bands) on 4 vCPUs (Intel Xeon).", "Together these used 57 vCPU-minutes."]}}